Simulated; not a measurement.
{"fragment": "Al(CH3CH(CH2)CH3)2", "formula": "AlC8H18", "abbreviations": {"CH3CH(CH2)CH3": "isobutyl, C4H9"}, "face": "θ-CuAl₂(101)", "about": "Part of a network of reactions for the thermal atomic layer deposition of CuAl2 on itself. The slab was cut from the crystal at rev-vdW-DF2's lattice (a = 6.044, c = 4.870 Å), and is 6.3 Å thick, with its lowest 42% of atoms held and Al and Cu outermost. In rev-vdW-DF2 its surface energy is 20% above that of the lowest face that was tried, (001), at chemical potentials midway between those of the film's equilibria with its two neighbouring solids. In rev-vdW-DF2's tests of this slab with Cl, CO and an adatom, a finer k-mesh than the energies' moved an energy of adsorption by up to 0.03 eV (2.5%), a wider cell (where the site was the same) by 0.01 eV (1.1%), and more held layers by 0.11 eV (10.4%), where the percentages are of those energies' mean size. By rev-vdW-DF2's static energies this ending would take up more Al even at the film's Al-poor limit, so a lone fragment here binds to a face that would probably be partly covered. The film is taken to be this form of the crystal, though it may grow in another, or be amorphous.", "method": "Plane-wave PAW DFT. rev-vdW-DF2 made the structures and vibrations, from starts that learned potentials proposed, and r²SCAN+rVV10, optB88-vdW and RPBE are single points on those structures. optB88-vdW is close kin to rev-vdW-DF2, so their agreement shows little, and RPBE has no dispersion, so it binds large fragments too weakly. A star marks what is adsorbed. Each fragment is alone in its cell on a clean face, where a film that grows is crowded and rough. Energies are electronic, with no zero-point energy unless they say so. The slab is Al48Cu24, with its lowest 30 atoms held, in a cell of 1.41 nm² by 25 Å, with a dipole correction. Its k-mesh is 2×2 shifted for structures and 3×3 shifted for energies, which are extrapolated from a Gaussian smearing of 0.2 eV. Each energy had a search for lower electronic states. rev-vdW-DF2's also tested for a magnet, and the other methods have spin only where it found one. Free molecules and solids were relaxed in rev-vdW-DF2 too, in cells and meshes of their own, and each method has one cutoff for them and the slab. Atoms count as bonded within 1.22 times the sum of their covalent radii plus 0.1 Å, and hollows of different stacking aren't told apart. Wavenumbers are with the slab held still, so by the reduced mass the stretch of a bond to one of its atoms is too low, by up to about half where that atom is much the lighter.", "search": "The learned potential PET-MAD relaxed 112 starts, which were made by docking it at random sites. It then tried 96 changes to the lowest. Another learned potential relaxed 144 more starts. DFT relaxed 5 of the proposed structures.", "known_errors": ["Against 9 binding energies of H, O and small molecules on Ru, Rh and Ir, derived from measurements, the mean absolute error was 0.33 eV (29% of the mean size) in rev-vdW-DF2, 0.49 (43%) in r²SCAN+rVV10, 0.33 (29%) in optB88-vdW and 0.29 (25%) in RPBE. In rev-vdW-DF2, all of them were too strong. RPBE's error is mostly that of NH₃ and two alkanes, which it binds too weakly or not at all. In rev-vdW-DF2, 7 differences between them of over 0.2 eV (0.61 on average) were 25% off, and 100% had the right sign. So rev-vdW-DF2 missed our pass mark (0.2 eV and 25%, with differences under 50% off and 85% right in sign). Trends between faces are barely tested. No measured case had a halogen, a precursor or a large ligand, or was on Mo or a compound.", "In all 26 whole reactions that were checked against tabulated enthalpies (of metal halides, carbonyls and RuO₄), all four methods put the way from the gaseous precursor to the film too far uphill, by a mean 1.6 to 1.9 eV a molecule (47% to 57% of the mean size). Their spread doesn't show this error, and how it's shared among the steps is unknown.", "A random 75 early fragments were searched again, about three times as hard and from another seed. In rev-vdW-DF2 that found a state over 0.1 eV lower (3% of a mean formation energy) in 6 of them, by at most 0.8 eV. The larger ones among them had had about 50 to 65 starts on PET-MAD, where later ones have 112."], "first_starts_that_became_something_else_on_PET-MAD": {"Al(CH3CH(CH2)CH3)* + CH3CH(CH2)CH3*": 13}, "formation_energy_eV": {"reaction": "Al(solid) + 8 CH4(g) → Al(CH3CH(CH2)CH3)2* + 7 H2(g)", "rev-vdW-DF2": 4.04, "r²SCAN+rVV10": 4.59, "optB88-vdW": 3.76, "RPBE": 6.27, "range": "2.51 eV, 54% of their mean size (0.83 eV without RPBE)", "signs": "agree"}, "in_rev-vdW-DF2": {"bonded": "Al to 1 Al and 1 Cu", "bonds_to_the_slab_Å": {"Al1–Cu(s)": [2.43], "Al1–Al(s)": [2.96]}, "own_bonds_Å": {"Al1–C2": 1.99, "C2–C5": 1.54, "C5–C7": 1.53, "C5–C11": 1.53, "Al1–C15": 1.99, "C15–C18": 1.54, "C18–C20": 1.53, "C18–C24": 1.53}, "bader_charge_e": 0.4, "bader_charges_e": {"Al1": 1.94, "C2": -0.67, "C5": 0.08, "C7": 0.02, "C11": 0.02, "C15": -0.68, "C18": 0.08, "C20": 0.02, "C24": 0.02}, "work_function_eV": {"clean": 4.6, "with_it": 4.43}, "d_band_centre_of_the_bonded_atoms_when_clean_eV": -3.3, "largest_move_of_a_slab_atom_Å": 0.09, "wavenumbers_cm-1": "26 37 45 47 51 59 73 81 97 127 156 199 212 237 241 262 268 310 341 369 382 411 416 575 614 654 677 796 798 891 892 927 928 934 936 978 991 1030 1040 1137 1140 1148 1150 1178 1181 1286 1293 1295 1298 1344 1345 1363 1363 1381 1384 1422 1422 1434 1434 1444 1444 1446 1447 2798 2811 2879 2885 2903 2903 2916 2920 2921 2926 2962 2963 2979 2983 2990 2991 2993 2993", "poses_and_their_eV_above_it_on_the_structures_mesh": [["Al to 1 Al and 1 Cu", 0.0], ["Al to 1 Al and 1 Cu", 0.03]], "structure_Å": "Al1 0.00 0.00 2.06; C2 -1.27 -1.22 2.99; H3 -2.26 -1.11 2.52; H4 -1.38 -0.85 4.03; C5 -0.87 -2.70 3.02; H6 -0.75 -3.05 1.97; C7 0.47 -2.91 3.72; H8 1.29 -2.35 3.23; H9 0.42 -2.57 4.77; H10 0.77 -3.97 3.72; C11 -1.96 -3.58 3.65; H12 -1.68 -4.64 3.63; H13 -2.12 -3.29 4.71; H14 -2.92 -3.46 3.12; C15 1.32 1.15 3.01; H16 1.36 0.83 4.07; H17 2.33 0.94 2.60; C18 1.03 2.65 2.94; H19 0.95 2.94 1.87; C20 -0.30 2.99 3.61; H21 -0.28 2.73 4.68; H22 -0.53 4.07 3.53; H23 -1.15 2.45 3.15; C24 2.17 3.49 3.54; H25 3.12 3.28 3.04; H26 2.29 3.25 4.61; H27 1.96 4.57 3.46; Cu(s) 0.17 -0.33 -0.34; Al(s) -1.26 1.69 -0.01"}, "run_times": ["a search for a fragment's poses with the learned potential PET-MAD (99 atoms): 763 s on 16 vCPUs (AMD EPYC).", "relaxations with a learned potential, and not DFT (99 atoms): 52 s on one shared H100.", "rev-vdW-DF2 relaxation of a slab, 6 runs (72 to 99 atoms): 53 to 630 s each on 16 vCPUs (AMD EPYC, Intel Xeon).", "rev-vdW-DF2 single point on a slab, with a search for lower electronic states, 3 runs (72 to 99 atoms): 18 to 611 s each on 16 vCPUs (AMD EPYC, Intel Xeon).", "r²SCAN+rVV10 single point on a slab, with a search for lower electronic states, 2 runs (72 to 99 atoms): 200 to 322 s each on 16 vCPUs (AMD EPYC, Intel Xeon).", "optB88-vdW single point on a slab, with a search for lower electronic states, 2 runs (72 to 99 atoms): 32 to 55 s each on 16 vCPUs (AMD EPYC, Intel Xeon).", "RPBE single point on a slab, with a search for lower electronic states, 2 runs (72 to 99 atoms): 27 to 92 s each on 16 vCPUs (AMD EPYC, Intel Xeon).", "rev-vdW-DF2 force constants of an adsorbate by finite differences in the DFT code, 5 runs (99 atoms): 367 to 905 s each on 16 vCPUs (AMD EPYC, Intel Xeon)."]}